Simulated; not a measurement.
{"formula": "SrCaN", "space_group": "R3m", "property": "orbital make-up of the electronic states", "method": {"name": "r²SCAN+rVV10, with Löwdin's projections of the states", "program": "our DFT code", "known_error": "In our tests on 61 crystals, our DFT code and VASP agreed within 0.05 eV on a centre and 1 point on a share nine times in ten, but another choice of orbitals often changes a share by 10 to 60% of itself, and typically moves a centre by 0.1 eV, or by 0.3 for an early metal's d and 0.7 for a metal's p."}, "notes": ["Our DFT code projects the states on free atoms' orbitals, made orthogonal by Löwdin's method, and our own script averages over energy, so counts and shares are approximate.", "A shell's centre is the mean energy of the middle 80% of its filled states, over all its element's atoms, and its marks are the means around their 10% and 90% points. Its count includes its share of the bonds, so a formally empty shell has one too.", "What a shell has below the lowest energy that is counted, as in the 2s bands of N, O and F, is left out, so its count can be short.", "Energies are from the Fermi level, and states are counted down to −12 eV. A shell may have gaps between its marks, so its centre is a mean and needn't be a level. Weight in a distant band can pull a mark far out, and the centre too.", "Densities of states are of both spins, and are converged to about 5%, except beside narrow peaks and in dips. Those at the Fermi level are averaged over about 0.1 eV, so beside a steep edge they take in its tail.", "The rest of the states lies in shells that aren't named, such as most elements' outer s, or in no orbital, as between the atoms. Most metals' empty p shells aren't projected on, so their neighbours' counts and shares take in part of that weight.", "The empty d shells of Sr and Ca are projected on for the shares, and not for the counts.", "The d shells of Sr and Ca are wide enough to take in part of the neighbours' states, so their weight at the Fermi level can be too high."], "values": {"filled_shells": {"N 2p": {"electrons_per_atom": 4.9, "centre_eV": -1.96, "lower_mark_eV": -2.7, "upper_mark_eV": -1.5}}, "states_at_the_fermi_level_per_eV_per_atom": 0.28, "mean_states_per_eV_per_atom_in_ranges_from_the_fermi_level": {"−1.5 to 0 eV": 0.22, "−0.3 to 0 eV": 0.28, "0 to 0.3 eV": 0.28, "0 to 1.5 eV": 0.3}, "shares_at_the_fermi_level_percent": {"Sr 4d": 33, "Ca 3d": 19, "N 2p": 13, "the rest": 36}, "states_at_the_fermi_level_per_eV_per_atom_of_its_element": {"Sr 4d": 0.27, "Ca 3d": 0.16, "N 2p": 0.1}}, "structure": {"cell": {"a": 3.695, "c": 20.044}, "sites": [["Sr", "3a", 0, 0, 0], ["Ca", "3a", 0, 0, 0.4637], ["N", "3a", 0, 0, 0.737]], "relaxed_in": "r²SCAN+rVV10", "starting_structure": "a calculated one, made by putting other elements into a structure from the Materials Project or the Crystallography Open Database and relaxing it with the learned potential PET-OMat"}, "ground_state": {"method": "r²SCAN+rVV10", "program": "our DFT code", "energy_above_hull_meV_per_atom": 19, "magnetic_order": "none"}, "notes_on_the_results": {"notes": ["Within 1.5 eV of the Fermi level the density of states, per eV and atom and averaged over about 0.1 eV, is highest (0.61) at the upper end of that range. Within 1.5 eV of the Fermi level it is lowest (0.073) at −1.35 eV.", "The remaining notes are on the crystal's structure and ground state.", "Another structure of this formula, one from Alexandria in space group C2/m, lies 14 meV per atom below the crystal."]}, "run_times": {"this_property": ["Our DFT code, r²SCAN+rVV10 single point with density of states, 2 runs (3 atoms, 11×11×11 k-mesh, 21×21×21 k-mesh for the density of states): 31 to 32 s each on 16 vCPUs (Intel Xeon).", "Of these, the runs added for the analysis of the shells (methods run: r²SCAN+rVV10) used 8.3 vCPU-minutes.", "Of these, the runs added for the analysis of the Fermi level (methods run: r²SCAN+rVV10) used 8.5 vCPU-minutes.", "A calculation may also rest on runs that weren't added for it."]}}